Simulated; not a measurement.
{"formula": "FeNi", "space_group": "I4_1/amd", "property": "electric field gradients and quadrupole couplings", "method": {"name": "r²SCAN", "program": "our DFT code", "known_error": "In our tests on 74 crystals, none a known magnet or with a U, 83 quadrupole couplings lay typically 10% from the measured ones, but small ones can be far off, and in four salts with nearly degenerate d orbitals Fe's Mössbauer splittings were mostly 1.6 to 3 times too large."}, "notes": ["The gradients are for atoms at rest. Vzz is the tensor's principal value of largest size. A coupling is the size of eQVzz/h, for the isotope's tabulated quadrupole moment Q (Stone, IAEA, INDC(NDS)-0833, 2021).", "The gradient at Ni is less sure than the known error says. In our repeats of gradients over 0.3 × 10²¹ V/m² that passed our other checks, our DFT code's and VASP's sizes differed by over a quarter at 17 of 48 sites of Ni and 12 of 44 of Ir, against 4% of all others.", "The gradients are those of the magnetic state, whose order, uneven filling of the orbitals or slight distortion can give a site a gradient or an asymmetry that the structure's symmetry forbids. Where it makes a site's atoms differ, the largest is given. An NQR line leaves out the hyperfine field of that order, which would split it.", "The remaining notes are on the crystal's structure and ground state.", "r²SCAN puts the magnetic metals Cr, Fe and Co too low in energy beside many of their compounds, so one that has been made can seem unstable, most of all where that element is among its competing phases.", "r²SCAN can give a metal moments that are too large, or that the real one lacks, and can choose the wrong order."], "caution": "Some of these results are doubtful; see the notes after them.", "structure": {"origin_choice": 2, "cell": {"a": 3.508, "c": 7.328}, "sites": [["Fe", "4a", 0, 0.75, 0.125], ["Ni", "4b", 0, 0.25, 0.375]], "relaxed_in": "r²SCAN", "starting_structure": "a calculated one from the Alexandria database"}, "values": {"sites": {"Fe": {"Vzz_1e21_V_per_m2": -2.16, "asymmetry": 0.0}, "Ni": {"Vzz_1e21_V_per_m2": 0.03}}}, "ground_state": {"method": "r²SCAN", "program": "our DFT code", "energy_above_hull_meV_per_atom": 47, "magnetic_order": "ferromagnetic"}, "notes_on_the_results": {"notes": ["At Ni, a coarser mesh of k-points changes the gradient by 34%.", "By Löwdin's projections, Ni's d orbitals hold 8.80 electrons, and dxy + dx²−y² − (dxz + dyz)/2 − dz² is +0.01, with z along the axis of Vzz. These counts move charge from anions to cations, so they compare only between sites with like neighbours, and to about 0.03 electron. A positive imbalance makes Vzz more positive, but uneven p orbitals, which aren't counted, often outweigh it.", "At Fe, a coarser mesh of k-points may change the gradient by up to a quarter, or by 0.04 × 10²¹ V/m² where it is small.", "At Ni the asymmetry comes out as 0.00, with Vzz along c, and 61Ni's coupling and highest NQR line as 0.137 and 0.068 MHz. Only Vzz is given as a value, and it shows only that the gradient is near zero, since in a metal so small a one may be mostly the k-mesh's noise.", "The remaining notes are on the crystal's structure and ground state.", "The crystal lies 47 meV per atom above another structure of this formula, a measured one (COD 9010017) in space group P4/mmm."]}, "run_times": {"this_property": ["Our DFT code, r²SCAN single point with electric field gradients, 2 runs (4 atoms, spin-polarised): 27 s (9,216 k-points) and 94 s (23,328 k-points) on 16 vCPUs.", "Our DFT code, r²SCAN single point (4 atoms, 4,800 k-points, spin-polarised): 1.9 min on 4 vCPUs (Intel Xeon).", "Together these used 40 vCPU-minutes."]}}